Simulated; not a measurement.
{"formula": "TlAc(PO4)2", "space_group": "R-3", "property": "effective masses", "method": {"name": "r²SCAN without spin–orbit coupling or phonons, as the bare bands' conductivity masses, averaged over each edge's carriers at 300 K", "program": "The DFT code and BoltzTraP2 26.3.1"}, "notes": ["A carrier's mass is the harmonic mean over directions.", "The distance to the next band is the least at one k-point, among the states within 0.1 eV of the edge.", "Spin–orbit coupling on its heavy atoms can change the masses markedly.", "Coordinates of k are in the reciprocal axes of the conventional cell.", "The remaining notes are on the crystal's structure and ground state.", "The gap in r²SCAN is typically 20 to 30% too narrow, by our tests."], "caution": "Some of these results are doubtful; see the notes after them.", "values": {"electron_mass_mₑ": 0.85, "electron_masses_by_direction_mₑ": {"in the ab plane": 0.89, "along c": 0.77}, "electron_density_of_states_mass_mₑ": 0.79, "effective_density_of_conduction_states_at_300_K_per_cm3": 1.8e+19, "conduction_bottom_at": "Γ", "distance_to_the_next_conduction_band_eV": 4.46, "hole_mass_mₑ": 3.5, "hole_masses_by_direction_mₑ": {"in the ab plane": 2.9, "along c": 6.2}, "hole_density_of_states_mass_mₑ": 12, "effective_density_of_valence_states_at_300_K_per_cm3": 1e+21, "valence_top_at": "near k = (0.15, 0.42, 0.9)", "distance_to_the_next_valence_band_eV": 0.0}, "structure": {"cell": {"a": 4.914, "c": 21.681}, "sites": [["Tl", "3a", 0, 0, 0], ["Ac", "3b", 0, 0, 0.5], ["P", "6c", 0, 0, 0.2497], ["O", "6c", 0, 0, 0.1786], ["O", "18f", 0.0185, 0.3086, 0.2704]], "relaxed_in": "r²SCAN", "starting_structure": "a calculated one from the Alexandria database"}, "ground_state": {"method": "r²SCAN", "program": "dft", "energy_above_hull_meV_per_atom": 32, "magnetic_order": "none"}, "notes_on_the_results": {"on_the_method": {"known_error": "We have no test on bands as narrow as its holes', whose masses depend strongly on the functional, and whose real carriers often hop as small polarons, while in our tests the electrons' masses of 12 semiconductors were 8% off HSE06's."}}, "run_times": {"this_property": ["r²SCAN single point with band energies, 3 runs (12 atoms, 81 k-points): from 7 s (bands at 18 k-points) to 26 s (bands at 68 k-points) on 4 vCPUs (Intel Xeon), summing to 47 s.", "r²SCAN single point with band energies, 4 runs (12 atoms, 81 k-points): from 11 s (bands at 267 k-points) to 17 s (bands at 293 k-points) on 16 vCPUs (Intel Xeon), summing to 53 s.", "BoltzTraP2, band interpolation and Boltzmann transport (12 atoms, 5 bands, 610 irreducible k-points): 42 s on 4 vCPUs (Intel Xeon).", "Together these used 20 vCPU-minutes."]}}